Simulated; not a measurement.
{"formula": "La2Rh4AuAs3", "space_group": "P-4m2", "property": "relaxed structure and formation energy", "method": {"name": "r²SCAN", "program": "dft", "known_error": "On compounds other than oxides and halides in our tests, it missed measured formation enthalpies by 0.06 eV per atom and volumes by 1.6% on average. Its competing phases and elements may have used any of our builds. Put on one zero, their energies agreed within 0.13 meV per atom in nine of ten, but about one magnetic run in fifty ended in another state."}, "notes": ["A learned potential took the relaxation's first steps, and DFT finished it. No distortion of lower symmetry was looked for, except any that an order of spins or orbitals brings, so the crystal may be unstable against one.", "The values with spin–orbit coupling rest on a further run, with no atom moved. All the others leave it out.", "The hull is built from a list of measured and predicted phases of these elements, in the same method. Most of those were relaxed by a learned potential and then loosely by DFT, which in a few left the potential's cell as it was.", "In our tests the cohesive energies of 22 transition metals missed by 0.4 eV per atom on average, and a compound carries its elements' errors in proportion.", "The states at the Fermi level are averaged over about 0.1 eV.", "A label such as Rh1 counts that element's sites, in the structure's order.", "The formation energy is relative to double hcp La, fcc Rh, fcc Au and black As (not its usual form).", "Our list of phases has no other structure of this formula, so none was compared."], "structure": {"cell": {"a": 4.228, "c": 10.58}, "sites": [["La", "2g", 0, 0.5, 0.2579], ["Rh", "1a", 0, 0, 0], ["Rh", "1b", 0.5, 0.5, 0], ["Rh", "2g", 0, 0.5, 0.6482], ["Au", "1c", 0.5, 0.5, 0.5], ["As", "1d", 0, 0, 0.5], ["As", "2g", 0, 0.5, 0.8714]], "relaxed_in": "r²SCAN", "before_relaxation": {"source": "a calculated one from the Alexandria database", "space_group": "P-4m2", "cell": {"a": 4.143, "c": 11.211}, "sites": [["La", "2g", 0, 0.5, 0.2587], ["Rh", "1a", 0, 0, 0], ["Rh", "1b", 0.5, 0.5, 0], ["Rh", "2g", 0, 0.5, 0.6632], ["Au", "1c", 0.5, 0.5, 0.5], ["As", "1d", 0, 0, 0.5], ["As", "2g", 0, 0.5, 0.8752]]}}, "values": {"formation_energy_eV_per_atom": -0.915, "energy_above_hull_meV_per_atom": 80, "cohesive_energy_eV_per_atom": 5.08, "band_gap_eV": 0.0, "states_at_fermi_level_per_eV_per_atom": 0.38, "unenhanced_sommerfeld_coefficient_mJ_per_K2_per_mol_of_atoms": 0.89, "density_g_per_cm3": 9.75, "volume_Å3_per_atom": 18.92, "magnetic_order": "none", "formation_energy_with_spin_orbit_eV_per_atom": -0.915, "band_gap_with_spin_orbit_eV": 0.0, "states_at_fermi_level_with_spin_orbit_per_eV_per_atom": 0.39, "dimensions_of_bonding": 3, "is_polar": false, "nearest_neighbours_Å": {"Rh–As": 2.36, "Rh–Au": 2.63, "La–Rh": 3.15}, "neighbours": {"La": "8 Rh (4 at 3.15 and 4 at 3.45 Å), 6 As (4 at 3.29 and 2 at 3.32 Å) and 2 Au at 3.32 Å [LaAs₆ trigonal prism; 1 more As at 4.09 Å]", "Rh1 and Rh2": "4 As at 2.51 Å, 4 Rh at 2.99 Å and 4 La at 3.45 Å [RhAs₄ tetrahedron, angles 107 to 114°]", "Rh3": "3 As (1 at 2.36 and 2 at 2.63 Å), 2 Au at 2.63 Å and 4 La at 3.15 Å", "Au": "4 Rh at 2.63 Å, 4 As at 2.99 Å and 4 La at 3.32 Å", "As1": "4 Rh at 2.63 Å, 4 Au at 2.99 Å and 4 La at 3.32 Å", "As2": "5 Rh (1 at 2.36 and 4 at 2.51 Å) and 4 La at 3.29 Å"}, "lowest_mixture_of_other_formulas": [{"formula": "LaRh3As2", "space_group": "C2/m", "share_of_atoms": 0.765, "formation_energy_eV_per_atom": -0.96, "structure_is_from": "Alexandria"}, {"formula": "La14Au51", "space_group": "P-6", "share_of_atoms": 0.128, "formation_energy_eV_per_atom": -0.712, "structure_is_from": "the Materials Project"}, {"formula": "LaAs", "space_group": "Fm-3m", "share_of_atoms": 0.055, "formation_energy_eV_per_atom": -1.838, "structure_is_from": "the Materials Project"}, {"formula": "LaRhAs", "space_group": "I4_1md", "share_of_atoms": 0.053, "formation_energy_eV_per_atom": -1.285, "structure_is_from": "the Materials Project"}], "energy_above_that_mixture_meV_per_atom": 80}, "notes_on_the_results": {"notes": ["Through its 6 As, La shares faces with 2 La, edges with 2 La, 9 Rh and 2 Au, and corners with 8 La (La–As–La 127 to 131°), 10 Rh and 4 Au. Through their 4 As, Rh1 and Rh2 each share edges with 4 La and 4 Rh, and corners with 8 La and 8 Rh (Rh–As–Rh 114 to 123°). Through its 3 As, Rh3 shares edges with 5 La and 2 Au, and corners with 2 La, 10 Rh (Rh–As–Rh 107 to 123°) and 4 Au. Through its 4 As, Au shares edges with 4 La, 4 Rh and 4 Au, and corners with 8 La, 8 Rh and 4 Au (Au–As–Au 180°).", "No lower state came from starting with parallel or opposed spins."]}, "run_times": {"relaxation_and_ground_state": ["The learned potential PET-MAD, first guess at the structure, which DFT may not use (10 atoms): 12 s on 4 vCPUs (Intel Xeon).", "r²SCAN single point, 9 runs (10 atoms): from 10 s (196 k-points, light settings) to 30 s (256 k-points, light settings) on 4 vCPUs (AMD EPYC), summing to 2.7 min.", "r²SCAN single point, 3 runs (20 atoms, spin-polarised, light settings): from 18 s (98 k-points) to 28 s (128 k-points) on 16 vCPUs (AMD EPYC), summing to 73 s.", "r²SCAN relaxation (10 atoms, 196 k-points, 9 steps): 55 s on 4 vCPUs (AMD EPYC).", "r²SCAN single point with band energies (10 atoms, 256 k-points, bands at 126 k-points): 9 s on 16 vCPUs (AMD EPYC).", "r²SCAN single point with density of states (10 atoms, 147 k-points, 1,176-point k-mesh for the density of states): 24 s on 4 vCPUs (AMD EPYC).", "r²SCAN+SOC single point with density of states (10 atoms, 147 k-points, 1,176-point k-mesh for the density of states): 41 s on 16 vCPUs (AMD EPYC).", "Together these used 50 vCPU-minutes."]}}